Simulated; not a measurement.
{"series": "Guests in place of Ni at 0.0 and 4.0 Å in Ni(111)", "what_changes": "the guest", "about": "These values are gathered from the members' own records, and the series may have further members that aren't given here. A pair of members is compared in the methods that have both. The methods disagree on it if two put it in opposite orders, each by more than any stated margin, and it's otherwise too close to tell if one is within that margin. Signs are counted likewise. A percentage is null where the mean size is within the margin. Agreement between methods doesn't show that they're right.", "quantities": [{"quantity": "the formation energy at the inner site, in eV", "methods_and_checks": ["Plane-wave PAW DFT in VASP 6.6.1, with its usual datasets at 450 eV. rev-vdW-DF2 made the structures, from the proposals of the learned potential PET-MAD. RPBE, BEEF-vdW and r²SCAN+rVV10 are single points on those, with all lengths scaled to each one's own lattice. The face is an ideal one, in a small cell with no other defect, and energies are electronic unless they say otherwise. The outer site is that element's outermost, and the inner one the deepest that was calculated on the same sublattice, each with its depth under the face's outermost atoms. B, C, N, O, P, S, the halogens, Ga, As, In and Sb are counted from their hydrides less H2, H from H2, Mn from its free atom, and the rest from their solids. Our check against measurements, mostly quoted ones, had only lone atoms in pure metals, with no halogen and only two on a lattice site. It added the interstitials' zero-point energies. For the deepest H's energy against the enthalpy of solution in the bulk, in 14 cases (H), rev-vdW-DF2 was off by a mean 0.11 eV (24% of their mean size), and by 21% in the changes between them, which met our mark. The first figure is 42% in RPBE, 52% in BEEF-vdW and 23% in r²SCAN+rVV10. For the face's state against the deepest, beside the enthalpy of segregation, in 15 cases (C, S, Si and H), rev-vdW-DF2 was off by a mean 0.29 eV (23% of their mean size), and by 56% in the changes between them, which missed our mark. The first figure is 25% in RPBE, 25% in BEEF-vdW and 30% in r²SCAN+rVV10. Those on a lattice site were off by 0.70 eV (50%) and 0.75 eV (79%), against measurements that we had marked beforehand as weak."], "members": [{"member": "H", "note": "At 0.0 Å the guest lies 2.0 Å off the site, at the side of the vacancy, whose own cost these energies include. At 4.0 Å the guest lies 1.5 Å off the site, at the side of the vacancy, whose own cost these energies include. The state at 0.0 Å isn't the lowest that was found. A structure with the guest over 2.4 Å from the site lies 0.13 eV lower, in rev-vdW-DF2 on the structures' mesh, and such structures weren't sought for themselves.", "rev-vdW-DF2": 1.4, "RPBE": 1.41, "BEEF-vdW": 1.53, "r²SCAN+rVV10": 1.48}, {"member": "B", "RPBE": -0.02, "BEEF-vdW": -0.06}, {"member": "C", "note": "At 0.0 Å the guest lies 1.6 Å off the site, beside or over the vacancy, rather than in it. At 4.0 Å the guest lies 1.6 Å off the site, beside or over the vacancy, rather than in it.", "rev-vdW-DF2": 3.13, "RPBE": 3.41, "BEEF-vdW": 3.31, "r²SCAN+rVV10": 3.63}, {"member": "N", "note": "At 0.0 Å the guest lies 1.1 Å off the site, beside or over the vacancy, rather than in it. At 4.0 Å the guest lies 1.7 Å off the site, beside or over the vacancy, rather than in it. The state at 0.0 Å isn't the lowest that was found. A structure with the guest over 2.4 Å from the site lies 0.22 eV lower, in rev-vdW-DF2 on the structures' mesh, and such structures weren't sought for themselves.", "rev-vdW-DF2": 2.61, "RPBE": 2.98, "BEEF-vdW": 2.87, "r²SCAN+rVV10": 3.03}, {"member": "O", "note": "At 0.0 Å the guest lies 1.3 Å off the site, beside or over the vacancy, rather than in it. At 4.0 Å the guest lies 0.8 Å off the site, beside or over the vacancy, rather than in it. The state at 0.0 Å isn't the lowest that was found. A structure with the guest over 2.4 Å from the site lies 0.52 eV lower, in rev-vdW-DF2 on the structures' mesh, and such structures weren't sought for themselves. The state at 2.0 Å isn't the lowest that was found. A structure with the guest over 2.4 Å from the site lies 1.49 eV lower, in rev-vdW-DF2 on the structures' mesh, and such structures weren't sought for themselves.", "rev-vdW-DF2": 3.0, "RPBE": 3.35, "BEEF-vdW": 3.09, "r²SCAN+rVV10": 3.01}, {"member": "F", "note": "At 0.0 Å the guest lies 2.1 Å off the site, beside or over the vacancy, rather than in it.", "rev-vdW-DF2": 3.03, "RPBE": 3.27, "BEEF-vdW": 2.93, "r²SCAN+rVV10": 3.05}, {"member": "Mg", "RPBE": -0.08}, {"member": "Al", "rev-vdW-DF2": -1.53, "RPBE": -1.46, "BEEF-vdW": -1.51, "r²SCAN+rVV10": -1.44}, {"member": "Si", "rev-vdW-DF2": -1.55, "RPBE": -1.46, "BEEF-vdW": -1.47, "r²SCAN+rVV10": -1.54}, {"member": "P", "rev-vdW-DF2": -1.27, "RPBE": -0.68, "BEEF-vdW": -1.01, "r²SCAN+rVV10": -1.12}, {"member": "S", "BEEF-vdW": 0.6}, {"member": "Cl", "note": "At 0.0 Å the guest lies 2.3 Å off the site, beside or over the vacancy, rather than in it. The state at 0.0 Å isn't the lowest that was found. A structure with the guest over 2.4 Å from the site lies 0.06 eV lower, in rev-vdW-DF2 on the structures' mesh, and such structures weren't sought for themselves.", "rev-vdW-DF2": 2.9, "RPBE": 3.48, "BEEF-vdW": 3.14, "r²SCAN+rVV10": 3.21}, {"member": "Sc", "rev-vdW-DF2": -1.03, "RPBE": -0.85, "BEEF-vdW": -1.02, "r²SCAN+rVV10": -0.6}, {"member": "Ti", "rev-vdW-DF2": -1.56, "RPBE": -1.39, "BEEF-vdW": -1.44, "r²SCAN+rVV10": -1.21}, {"member": "Cu"}, {"member": "Zn"}, {"member": "Ga", "rev-vdW-DF2": -2.46, "RPBE": -2.04, "BEEF-vdW": -2.29, "r²SCAN+rVV10": -2.51}, {"member": "Ge", "r²SCAN+rVV10": -0.8}, {"member": "As", "rev-vdW-DF2": -1.27, "BEEF-vdW": -1.12, "r²SCAN+rVV10": -1.08}, {"member": "Br", "note": "At 0.0 Å the guest lies 1.9 Å off the site, beside or over the vacancy, rather than in it.", "rev-vdW-DF2": 2.66, "RPBE": 3.26, "BEEF-vdW": 2.91, "r²SCAN+rVV10": 3.12}, {"member": "Zr", "rev-vdW-DF2": -0.9, "r²SCAN+rVV10": -0.4}, {"member": "Nb", "r²SCAN+rVV10": -0.3}, {"member": "Ru"}, {"member": "Pd"}, {"member": "Ag", "rev-vdW-DF2": 1.17, "RPBE": 1.17, "BEEF-vdW": 1.23, "r²SCAN+rVV10": 1.35}, {"member": "In", "rev-vdW-DF2": -1.72, "RPBE": -1.28, "BEEF-vdW": -1.62, "r²SCAN+rVV10": -1.57}, {"member": "Sn", "rev-vdW-DF2": -0.02, "RPBE": 0.05, "BEEF-vdW": -0.01}, {"member": "Sb", "rev-vdW-DF2": -1.43, "RPBE": -0.98, "BEEF-vdW": -1.37, "r²SCAN+rVV10": -1.21}, {"member": "I", "note": "At 0.0 Å the guest lies 1.3 Å off the site, beside or over the vacancy, rather than in it.", "rev-vdW-DF2": 2.17, "RPBE": 2.78, "BEEF-vdW": 2.35, "r²SCAN+rVV10": 2.69}, {"member": "Hf", "rev-vdW-DF2": -1.21, "RPBE": -1.08, "BEEF-vdW": -1.15, "r²SCAN+rVV10": -0.78}, {"member": "Ta"}, {"member": "Ir", "RPBE": 0.05, "BEEF-vdW": 0.1, "r²SCAN+rVV10": 0.07}, {"member": "Pt", "rev-vdW-DF2": -0.1}]}, {"quantity": "the energy at the outer site over that at the inner, in eV", "methods_and_checks": ["Plane-wave PAW DFT in VASP 6.6.1, with its usual datasets at 450 eV. rev-vdW-DF2 made the structures, from the proposals of the learned potential PET-MAD. RPBE, BEEF-vdW and r²SCAN+rVV10 are single points on those, with all lengths scaled to each one's own lattice. The face is an ideal one, in a small cell with no other defect, and energies are electronic unless they say otherwise. The outer site is that element's outermost, and the inner one the deepest that was calculated on the same sublattice, each with its depth under the face's outermost atoms. B, C, N, O, P, S, the halogens, Ga, As, In and Sb are counted from their hydrides less H2, H from H2, Mn from its free atom, and the rest from their solids. Our check against measurements, mostly quoted ones, had only lone atoms in pure metals, with no halogen and only two on a lattice site. It added the interstitials' zero-point energies. For the deepest H's energy against the enthalpy of solution in the bulk, in 14 cases (H), rev-vdW-DF2 was off by a mean 0.11 eV (24% of their mean size), and by 21% in the changes between them, which met our mark. The first figure is 42% in RPBE, 52% in BEEF-vdW and 23% in r²SCAN+rVV10. For the face's state against the deepest, beside the enthalpy of segregation, in 15 cases (C, S, Si and H), rev-vdW-DF2 was off by a mean 0.29 eV (23% of their mean size), and by 56% in the changes between them, which missed our mark. The first figure is 25% in RPBE, 25% in BEEF-vdW and 30% in r²SCAN+rVV10. Those on a lattice site were off by 0.70 eV (50%) and 0.75 eV (79%), against measurements that we had marked beforehand as weak."], "members": [{"member": "H", "note": "At 0.0 Å the guest lies 2.0 Å off the site, at the side of the vacancy, whose own cost these energies include. At 4.0 Å the guest lies 1.5 Å off the site, at the side of the vacancy, whose own cost these energies include. The state at 0.0 Å isn't the lowest that was found. A structure with the guest over 2.4 Å from the site lies 0.13 eV lower, in rev-vdW-DF2 on the structures' mesh, and such structures weren't sought for themselves.", "rev-vdW-DF2": -0.73, "RPBE": -0.66, "r²SCAN+rVV10": -0.73}, {"member": "B", "BEEF-vdW": -0.44, "r²SCAN+rVV10": -0.41}, {"member": "C", "note": "At 0.0 Å the guest lies 1.6 Å off the site, beside or over the vacancy, rather than in it. At 4.0 Å the guest lies 1.6 Å off the site, beside or over the vacancy, rather than in it.", "rev-vdW-DF2": -0.72, "RPBE": -0.64, "BEEF-vdW": -0.72, "r²SCAN+rVV10": -0.68}, {"member": "N", "note": "At 0.0 Å the guest lies 1.1 Å off the site, beside or over the vacancy, rather than in it. At 4.0 Å the guest lies 1.7 Å off the site, beside or over the vacancy, rather than in it. The state at 0.0 Å isn't the lowest that was found. A structure with the guest over 2.4 Å from the site lies 0.22 eV lower, in rev-vdW-DF2 on the structures' mesh, and such structures weren't sought for themselves.", "RPBE": -0.78, "r²SCAN+rVV10": -0.94}, {"member": "O", "note": "At 0.0 Å the guest lies 1.3 Å off the site, beside or over the vacancy, rather than in it. At 4.0 Å the guest lies 0.8 Å off the site, beside or over the vacancy, rather than in it. The state at 0.0 Å isn't the lowest that was found. A structure with the guest over 2.4 Å from the site lies 0.52 eV lower, in rev-vdW-DF2 on the structures' mesh, and such structures weren't sought for themselves. The state at 2.0 Å isn't the lowest that was found. A structure with the guest over 2.4 Å from the site lies 1.49 eV lower, in rev-vdW-DF2 on the structures' mesh, and such structures weren't sought for themselves.", "rev-vdW-DF2": -1.72, "RPBE": -1.73, "BEEF-vdW": -1.7, "r²SCAN+rVV10": -1.63}, {"member": "F", "note": "At 0.0 Å the guest lies 2.1 Å off the site, beside or over the vacancy, rather than in it.", "rev-vdW-DF2": -2.51, "RPBE": -2.59, "BEEF-vdW": -2.5, "r²SCAN+rVV10": -2.69}, {"member": "Mg", "rev-vdW-DF2": -0.92, "RPBE": -0.7, "BEEF-vdW": -0.72, "r²SCAN+rVV10": -0.9}, {"member": "Al", "rev-vdW-DF2": -0.24, "RPBE": -0.11, "BEEF-vdW": -0.09, "r²SCAN+rVV10": -0.18}, {"member": "Si", "rev-vdW-DF2": -0.31, "r²SCAN+rVV10": -0.26}, {"member": "P", "rev-vdW-DF2": -0.86, "RPBE": -0.83, "BEEF-vdW": -0.79, "r²SCAN+rVV10": -0.83}, {"member": "S", "rev-vdW-DF2": -1.47, "RPBE": -1.45, "BEEF-vdW": -1.43, "r²SCAN+rVV10": -1.61}, {"member": "Cl", "note": "At 0.0 Å the guest lies 2.3 Å off the site, beside or over the vacancy, rather than in it. The state at 0.0 Å isn't the lowest that was found. A structure with the guest over 2.4 Å from the site lies 0.06 eV lower, in rev-vdW-DF2 on the structures' mesh, and such structures weren't sought for themselves.", "rev-vdW-DF2": -3.31, "RPBE": -3.52, "BEEF-vdW": -3.47, "r²SCAN+rVV10": -3.68}, {"member": "Sc", "rev-vdW-DF2": -0.89, "BEEF-vdW": -0.7, "r²SCAN+rVV10": -1.0}, {"member": "Ti", "rev-vdW-DF2": 0.08, "RPBE": 0.16, "BEEF-vdW": 0.18, "r²SCAN+rVV10": 0.11}, {"member": "Cu", "r²SCAN+rVV10": -0.26}, {"member": "Zn", "RPBE": -0.46, "r²SCAN+rVV10": -0.44}, {"member": "Ga", "rev-vdW-DF2": -0.61, "RPBE": -0.53, "BEEF-vdW": -0.53, "r²SCAN+rVV10": -0.53}, {"member": "Ge", "RPBE": -0.72, "BEEF-vdW": -0.7}, {"member": "As", "rev-vdW-DF2": -1.19, "RPBE": -1.11, "BEEF-vdW": -1.08, "r²SCAN+rVV10": -1.19}, {"member": "Br", "note": "At 0.0 Å the guest lies 1.9 Å off the site, beside or over the vacancy, rather than in it.", "rev-vdW-DF2": -3.39, "RPBE": -3.51, "BEEF-vdW": -3.51, "r²SCAN+rVV10": -3.86}, {"member": "Zr", "rev-vdW-DF2": -0.73, "RPBE": -0.55, "r²SCAN+rVV10": -0.85}, {"member": "Nb", "rev-vdW-DF2": 0.08, "RPBE": 0.18, "r²SCAN+rVV10": 0.09}, {"member": "Ru", "rev-vdW-DF2": 0.03, "RPBE": 0.04, "BEEF-vdW": 0.04, "r²SCAN+rVV10": 0.05}, {"member": "Pd", "rev-vdW-DF2": -0.49, "RPBE": -0.5, "r²SCAN+rVV10": -0.53}, {"member": "Ag", "rev-vdW-DF2": -1.08, "RPBE": -1.07, "BEEF-vdW": -1.1, "r²SCAN+rVV10": -1.13}, {"member": "In", "rev-vdW-DF2": -1.63, "RPBE": -1.48, "BEEF-vdW": -1.48, "r²SCAN+rVV10": -1.63}, {"member": "Sn", "rev-vdW-DF2": -1.61, "RPBE": -1.45, "BEEF-vdW": -1.44, "r²SCAN+rVV10": -1.66}, {"member": "Sb", "rev-vdW-DF2": -1.79, "RPBE": -1.62, "BEEF-vdW": -1.57, "r²SCAN+rVV10": -1.9}, {"member": "I", "note": "At 0.0 Å the guest lies 1.3 Å off the site, beside or over the vacancy, rather than in it.", "rev-vdW-DF2": -3.54, "RPBE": -3.43, "BEEF-vdW": -3.39, "r²SCAN+rVV10": -3.94}, {"member": "Hf", "rev-vdW-DF2": -0.42, "BEEF-vdW": -0.23}, {"member": "Ta", "RPBE": 0.31, "BEEF-vdW": 0.36, "r²SCAN+rVV10": 0.24}, {"member": "Ir", "rev-vdW-DF2": -0.05, "RPBE": -0.04, "BEEF-vdW": -0.03, "r²SCAN+rVV10": -0.06}, {"member": "Pt", "rev-vdW-DF2": -0.4, "RPBE": -0.4, "BEEF-vdW": -0.4, "r²SCAN+rVV10": -0.46}]}]}